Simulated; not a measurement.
{"formula": "KTcO4", "space_group": "I4_1/a", "property": "point defect", "of": {"defect": "Ba on K's site"}, "method": {"name": "r²SCAN supercell at one k-point, searched from several starting structures in PBEsol, relaxed in VASP, given its energies by single points in our DFT code, corrected for its size, and set against HSE06's band edges", "program": "VASP 6.6.1 for the supercells' structures, with our DFT code for their energies, our DFT code for the band edges and the permittivity, and pydefect 0.10.1 for the correction", "known_error": "Twenty donors' levels were 0.15 eV from measured ones on average, but the seven deeper than 0.1 eV were 0.4 off and the worst 1.4; formation energies were 0.5 eV off for Schottky and Frenkel pairs, nearly all in halides, and a like calculation of neutral oxygen vacancies was 0.8 eV off. All those tests but the oxygen vacancies' had VASP's energies for the supercells, and not our DFT code's. The cells weren't relaxed again in our DFT code, which would usually change the energies only slightly. A capture's relaxation and emission peak are more sensitive to that."}, "notes": ["Charges from +1 to −1 were calculated, in a supercell of 60 atoms whose images lie 10.9 Å apart. There, at one mean-value k-point, away from Γ, VASP relaxed ten defect structures with PBEsol, and then, with r²SCAN, the best at each charge that the defect held. A relaxation stops, often at its first step in the second functional, once it is predicted to gain under 4 meV more in the first or 8 meV in the second, and that gain is counted. One that runs out of steps may have up to 50 meV left. The size correction (after Kumagai and Oba) uses a static permittivity of 4.8 to 5.6 by axis.", "The remaining notes are on the crystal's structure and ground state.", "The gap in r²SCAN is typically 20 to 30% too narrow, by our tests."], "caution": "Some of these results are doubtful; see the notes after them.", "values": {"host_band_gap_eV": 4.77, "stable_charges": [1, 0], "further_charges_may_be_stable": true, "transition_levels": [{"charges": "+1/0", "above_valence_band_eV": 3.27, "below_conduction_band_eV": 1.49, "kind": "electron localised at the defect"}], "formation_energy_with_fermi_level_at_valence_band_top_eV": {"+1": -3.87, "0": -0.59}, "formation_energy_with_fermi_level_in_mid_gap_eV": -1.48, "growth_for_these_energies": {"favours_the_defect": "most", "chemical_potentials_from_elements_at_0_K_eV": {"Ba": -4.78, "K": -2.35}, "in_equilibrium_with": ["solid BaTcO₄ from OQMD"]}, "unpaired_electrons": {"+1": 0, "0": 1}, "capture_of_a_carrier": {"charge_before": 0, "captures": "hole", "zero_phonon_line_eV": 3.27, "relaxation_energy_eV": 0.86, "mean_phonon_energy_meV": 82, "huang_rhys_factor": 10.5, "classical_barrier_to_nonradiative_capture_eV": 1.71, "emission_peak_if_radiative_eV": 2.42, "emission_width_at_300_K_eV": 0.65}}, "structure": {"origin_choice": 2, "cell": {"a": 5.657, "c": 12.62}, "sites": [["K", "4a", 0, 0.25, 0.125], ["Tc", "4b", 0, 0.25, 0.625], ["O", "16f", 0.1198, 0.0314, 0.7024]], "relaxed_in": "r²SCAN", "starting_structure": "a calculated one from the Materials Project"}, "ground_state": {"method": "r²SCAN", "program": "our DFT code", "energy_above_hull_meV_per_atom": 0, "magnetic_order": "none"}, "notes_on_the_results": {"notes": ["Its formation energy is below zero at every Fermi level, so either the crystal takes up this defect in bulk, or a competing phase that would limit it isn't listed.", "Aligned by the mean electrostatic potential, HSE06's valence-band top lies 0.70 eV below r²SCAN's, and its conduction-band bottom 0.35 eV above r²SCAN's, whose gap is 3.72 eV with the supercell's settings. Unless it is said below, a deep level stays put while those edges move, so its depth changes by that edge's shift.", "The formation energies and levels are from single points in our DFT code with r²SCAN, at the same k-point, on the structures that VASP relaxed: the perfect cell's and the defect's at a charge of +1, and also as the trapped electron distorts it. The elements' energies are our DFT code's too, as the chemical potentials are. The structures, the spins, the orbitals that decide which states count and the relaxation that follows a capture are VASP's. So are r²SCAN's own gap and band edges above, and the energy by which the perfect crystal traps a carrier, which therefore compares only roughly with the energies here.", "At the level (+1/0) the electron is localised on a single Tc (one with 4 O neighbours). Its energy is taken from the orbital that it fills, in the distorted cell with that orbital empty, since r²SCAN would spread it out, and moves with the conduction-band bottom from r²SCAN to HSE06. It isn't known whether the defect can turn negative, since no starting structure put a second electron into the first one's distortion.", "At a charge of +1, it has 8 O at 2.73 to 2.77 Å, where K had 8 O at 2.78 to 2.85 Å. At a charge of 0 the defect has the localised electron. 58% of its orbital is on one Tc, with 38% in all on four O nearby. The Tc's 4 bonds to O, of 1.71 Å, lengthen by 0.05 Å.", "At a charge of 0 the defect can capture a hole from the valence-band top, which frees 3.27 eV. The atoms then move, by 2.8 amu^½ Å in mass-weighted distance, and give 0.86 eV to phonons, so the emission peaks at 2.42 eV. Of that relaxation, 0.31 eV is the correction for the cell's size, mostly for the ions' polarisation beyond it. The motion and its forces are only those within the cell. By the forces that set off that motion, the phonons' mean energy is 82 meV, and so the Huang–Rhys factor is 10. That makes the band 0.62 eV wide at half its height in the cold, and 0.65 eV at 300 K. The two states' parabolas cross 1.7 eV up, which is the classical barrier to capture without light. Any error in HSE06's gap passes into these energies. Stiff modes rule the phonons' mean energy, so the Huang–Rhys factor is a lower bound. The hole is taken from its band's edge, though by this method it first traps itself in this crystal, by 0.72 eV, which would lower the zero-phonon line by as much. In our tests in GaN, this method's emission peaks were 0.15 to 0.9 eV too low.", "At a charge of −1 the extra electrons spread widely from each of the search's usual starting structures that settled in PBEsol, whose conduction band lies too low. So four distorted starting structures were relaxed again at a k-point where that band lies 0.12 eV higher. None gave a settled structure with those electrons localised in the gap. A DX centre isn't ruled out.", "By this method an electron also traps itself in the perfect crystal, by 0.62 eV, so no more than the rest of its depth binds it to the defect.", "O₂ is taken as no richer than at 1000 K and 1 bar, and all else is at 0 K. With the Fermi level less than 3.87 eV above the valence-band top its energy is below zero, so it would form until it had pushed the Fermi level back.", "Only the nearest neighbours are listed, so longer bonds may be left out. HSE06 often makes so wide a gap too narrow, by a few tenths of an eV or, in the widest, by over 2 eV, so levels may lie further from one edge or both than is given, and one just inside the true gap may be missed. The edges' error also passes into the formation energies of charged states, and of those with a shallow or localised carrier.", "The remaining notes are on the crystal's structure and ground state.", "Learned potentials relaxed some other structures of this formula and put them higher, and DFT didn't calculate them, so one may still be lower."]}, "run_times": {"this_property": ["Our DFT code, r²SCAN single point (12 atoms, 4×4×4 k-mesh): 7 s on 4 vCPUs (AMD EPYC).", "Our DFT code, HSE06 single point (12 atoms, 32 k-points): 39 s on 16 vCPUs (AMD EPYC).", "Our DFT code, r²SCAN single point with band energies (12 atoms, 5×5×5 k-mesh, bands at 4 k-points): 7 s on 4 vCPUs (AMD EPYC).", "Our DFT code, r²SCAN DFPT Γ-point phonons, permittivity and Born charges with their ground state (12 atoms, 4×4×4 k-mesh, further k-points of its own for the field's response): 20 s on 16 vCPUs (AMD EPYC).", "pydefect, finite-size charge corrections, 15 runs: 2 to 6 s each on 4 vCPUs, summing to 39 s.", "Our DFT code, r²SCAN single point, 3 runs (60 atoms, 1 k-point): from 19 s (charged cell) to 24 s on 4 vCPUs (Intel Xeon), summing to 65 s.", "Our DFT code, r²SCAN single point with band energies (12 atoms, 5×5×5 k-mesh, bands at 15 k-points): 19 s on 4 vCPUs (Intel Xeon).", "Its runs, timed or not, include those on the perfect crystal, and any on an element, but not those behind its hull of competing phases."]}}